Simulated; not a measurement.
{"capacitor": "A film of wurtzite AlN (0001), 8 cation planes thick, at the polar bulk's lattice, between O-ended IrO₂(101) electrodes", "model": "It's a periodic stack at 0 K, which starts as one domain with abrupt, coherent interfaces, though the search may move their outermost anions. One slab of the electrode joins the film's top to the next image's bottom, which shorts the capacitor. The cell's area is 50.0 Å², each plane has 6 of the film's cations, and the electrodes are strained onto it. Unless a change is named, the film starts stoichiometric, in whole bilayers. Polarisation is counted from the flat, layered form's, so it points to the metal-polar face.", "method": "Plane-wave PAW DFT in VASP 6.6.1 at 520 eV, with 3 irreducible k-points, Gaussian smearing of 0.15 eV and no spin. For each face the learned potential PET-MAD proposed structures, from a basin-hopping search of the registry and the outermost atoms' places, at one orientation of the electrode. Where it found several low ones, they were ranked by three DFT steps each, in a film of 6 cation planes whose middle was held as in the bulk. The whole stack's atoms and its third cell vector were then relaxed in r²SCAN+rVV10, with PET-MAD proposing the steps. Every other method is a single point on that structure. A barrier is the distance from the Fermi level to the film's band edge, extrapolated to its outermost cations along the straight line of the electrostatic potential at its middle's atoms, whose slope is the field. In a polar (001) fluorite that line is fitted with a tail from each face, which falls to 31% a plane, so its field is the one that the middle would have without the faces' distortions. r²SCAN+rVV10's edges are those of a crystal that repeats the film's middle, on a Γ-centred mesh and without spin–orbit coupling. Each other method's edges are those, moved by its difference from r²SCAN+rVV10 in the bulk. r²SCAN+rVV10, PBEsol, LDA and RPBE, whose gaps are too small, are each self-consistent in the whole stack, as is TASK, whose gap is wider. The values with HSE06's edges keep r²SCAN+rVV10's potential and Fermi level in the stack. The polarisation is the Berry phase of the crystal that repeats the middle, and the displacement field adds the electrons' response to the film's field, by PBEsol's optical permittivity. A layer's offset is null where it lacks a fifth or more of the bulk's anions. A contact is a pair within 1.2 times the sum of its covalent radii, and isn't a bond where anions lie between two metals.", "known_errors": "These ideal interfaces miss our marks against measured ones, which are rough, oxidised and full of defects. Our 52 barriers with HSE06's edges are a mean of 0.6 eV (28%) off, counting three that we couldn't calculate as wholly wrong, and their changes between electrodes 0.47 eV (94%), with 71% of signs right. In GaN the Fermi level always came out too near the valence band, by up to 1.2 eV. In our own tests, HSE06 in the whole stack differed from its edges alone by a mean of 0.15 eV, and by up to 0.7 (25%). An electrode twice as thick moved two stacks' barriers by up to 0.07 eV (3%), and Quantum ESPRESSO matched VASP's PBEsol barriers to a mean of 0.01 eV (under 1%). The barriers' changes on switching also miss our mark. Eight are a mean of 0.7 eV (130%) from measured ones, which is worse than guessing no change. SrRuO₃'s screening length on BaTiO₃ is 2.1 and 3.4 times two measured ones. An electrode twice as thick moved two stacks' changes by 0.05 eV (14 and 10%). Faces of nearly the same energy can have very different barriers, and the search can miss a lower one. Between HfO₂, Hf₀.₅Zr₀.₅O₂ and ZrO₂ on one electrode, beyond the usual shift between those films, 30% of the barriers differed by over 0.25 eV (14% of their mean), and the worst by 2.5 eV, which can reverse the change on switching. So such a difference may come from the face that was found, and not from the film or electrode.", "numerical_checks": "The relaxation took 4 DFT points, and left a largest force of 0.024 eV/Å. A single point with spin ended with moments of up to 0.40 µB, on Ir, and an energy 0.037 eV a cell lower. A finer k-mesh moves PBEsol's barriers by up to 0.007 eV (0.2% of its gap), and the voltage across the film from -0.325 to -0.331 V (by 2%). Spin moves r²SCAN+rVV10's barriers by up to 0.011 eV (0.2% of its gap), and the voltage across the film from -0.413 to -0.419 V (by 1%).", "doubts": ["Some of these results are doubtful; see the notes after them."], "the_film's_bulk": {"lattice": "stress-free", "atoms_in_its_cell": 4, "that_cell's_r²SCAN+rVV10_edges_A": [3.101, 3.101, 4.968], "angles_deg": [90.0, 90.0, 120.0], "gaps_eV": {"r²SCAN+rVV10": 4.93, "PBEsol": 4.22, "LDA": 4.32, "RPBE": 4.34, "TASK": 6.01, "HSE06": 5.67}, "the_polar_phase's_r²SCAN+rVV10_polarisation_across_the_film_uC_per_cm2": 135.2, "its_PBEsol_optical_permittivity": 4.7}, "the_electrodes": {"crystal": "rutile IrO₂", "face": "O-ended IrO₂(101)", "r²SCAN+rVV10_bulk_a_b_c_A": [4.493, 4.493, 3.176], "principal_strains_to_fit_the_film_percent": [3.5, -2.4], "atomic_planes": 12, "atoms_in_its_first_plane": {"O": 4}}, "on_switching": {"about": "The downward state is the upward one inverted. Each polarity has its own lowest interfaces, so these include any change in their bonding or registry, which a real electrode may not follow. The effective screening length is ε₀ times the barrier's change over the displacement field's, and is negative where that bonding outweighs the imperfect screening.", "either_electrode": {"electron_barrier_with_the_polarisation_pointing_away_less_towards_it_eV": {"r²SCAN+rVV10": 0.41, "PBEsol": 0.33, "LDA": 0.33, "RPBE": 0.35, "TASK": 0.42, "the_methods_agree_in_sign": "yes", "PBEsol_on_a_finer_k-mesh": 0.33, "r²SCAN+rVV10_with_spin": 0.42}, "r²SCAN+rVV10_effective_screening_length_A": 0.014}}, "polarised_upwards": {"outcome": "It stays polar, with 99% of the bulk's polarisation across its middle.", "between_the_outermost_cation_planes_A": 17.41, "barriers_at_the_bottom_and_top_eV": {"HSE06's edges on r²SCAN+rVV10's line-up": {"for_electrons": [3.55, 3.13], "for_holes": [2.11, 2.52]}, "r²SCAN+rVV10": {"for_electrons": [3.45, 3.04], "for_holes": [1.46, 1.87]}, "PBEsol": {"for_electrons": [2.84, 2.51], "for_holes": [1.37, 1.69]}, "LDA": {"for_electrons": [2.95, 2.62], "for_holes": [1.35, 1.68]}, "RPBE": {"for_electrons": [2.94, 2.59], "for_holes": [1.39, 1.73]}, "TASK": {"for_electrons": [4.38, 3.95], "for_holes": [1.62, 2.04]}, "PBEsol_on_a_finer_k-mesh": {"for_electrons": [2.85, 2.51], "for_holes": [1.36, 1.69]}, "r²SCAN+rVV10_with_spin": {"for_electrons": [3.45, 3.03], "for_holes": [1.46, 1.88]}}, "upward_field_in_the_film_MV_per_cm": {"r²SCAN+rVV10": -2.4, "PBEsol": -1.9, "LDA": -1.9, "RPBE": -2.0, "TASK": -2.4}, "r²SCAN+rVV10_in_the_middle": {"upward_polarisation_of_its_structure_at_no_field_uC_per_cm2": 133.8, "upward_displacement_field_uC_per_cm2": 132.8, "strain_across_the_film_percent": -0.1}, "r²SCAN+rVV10_cation_planes_from_the_bottom": {"height_A": [0.0, 2.51, 4.99, 7.47, 9.95, 12.43, 14.91, 17.41], "cations'_offset_above_their_layer's_anions_A": [0.99, 0.58, 0.58, 0.58, 0.58, 0.58, 0.58, 0.58], "that_offset_in_the_bulk_A": [0.59, 0.59, 0.59, 0.59, 0.59, 0.59, 0.59, 0.59], "states_at_the_Fermi_level_per_eV_and_cation": [0.0077, 0.00051, 6.5e-05, 1.1e-05, 2.5e-05, 0.00023, 0.0026, 0.0081], "cations'_mean_Bader_charge_e": [2.42, 2.4, 2.4, 2.4, 2.4, 2.4, 2.4, 2.38]}, "r²SCAN+rVV10_interfaces": {"bottom": {"outermost_cations_to_the_electrode's_first_plane_A": 2.02, "outermost_non-metals'_heights_beyond_those_cations_A": {"N": [0.47, 0.52, 0.52, 0.61, 1.82, 2.01]}, "bonds_between_non-metals": [{"pair": "N–N", "per_nm2": 2.0, "shortest_and_mean_A": [1.43, 1.43]}], "this_face_has_reacted": "The electrode took 2 of the film's N in each cell, against 6 of its cations in a plane.", "anions_that_changed_places": "In each cell, 2 of the electrode's O changed places with the film's N. The distance to the electrode, its buckling and its charge count each where it now lies, and the other values where it came from.", "Bader_charge_of_the_electrode's_nearer_half_e_per_nm2": -1.09, "outermost_non-metals'_mean_Bader_charges_e": {"N": -1.49}, "search": "Of 192 structures relaxed on PET-MAD, no other was distinct and low enough to try in DFT."}, "top": {"outermost_cations_to_the_electrode's_first_plane_A": 1.68, "that_plane's_buckling_A": 0.0, "outermost_non-metals'_heights_beyond_those_cations_A": {"N": [-0.71, -0.71, -0.62, -0.62, -0.41, -0.41]}, "contacts_from_the_film_to_the_electrode": [{"pair": "Al–O", "per_nm2": 8.0, "shortest_and_mean_A": [1.78, 1.81]}, {"pair": "Al–Ir", "per_nm2": 8.0, "shortest_and_mean_A": [2.47, 2.73]}], "Bader_charge_of_the_electrode's_nearer_half_e_per_nm2": -6.82, "outermost_non-metals'_mean_Bader_charges_e": {"N": -2.37}, "search": "PET-MAD relaxed 192 structures, and DFT tried 4. In J/m² over the chosen one they had 0.00, 0.01, 0.13, 0.34 in r²SCAN+rVV10, roughly, and 0.00, 0.11, 0.12, 0.28 on PET-MAD."}}, "r²SCAN+rVV10_structure": {"formula": "N48Al48O32Ir16", "cell_A": [[0.0, 5.371, 0.0], [-9.302, 0.0, 0.0], [-1.376, 2.03, 30.24]], "only_these_atoms_are_printed": "those from 0.7 Å inside the outermost cations' planes to 3.7 Å outside"}}, "notes_on_the_results": {"doubts": ["In this stack, the bottom electrode's plane 1, counted from the film, rearranged, with atoms 1.5 Å (rms) from its crystal's sites.", "In this stack, the bottom face reacted in the search and isn't abrupt, as the electrode took 2 of the film's N in each cell, against 6 of its cations in a plane."]}, "run_times": ["r²SCAN+rVV10 relaxation of the film's bulk crystal in VASP (4 atoms): 126 s on 32 vCPUs (AMD EPYC).", "r²SCAN+rVV10, PBEsol, LDA, RPBE, TASK band edges of the film's bulk crystal in VASP (4 atoms): 22 s on 32 vCPUs (AMD EPYC).", "HSE06 band edges of the film's bulk crystal in VASP (4 atoms): 49 s on 32 vCPUs (AMD EPYC).", "r²SCAN+rVV10 Berry phases and PBEsol optical permittivity of the film's bulk crystal in VASP (4 atoms): 206 s on 32 vCPUs (Intel Xeon).", "r²SCAN+rVV10 relaxation of an electrode's bulk crystal in VASP (6 atoms): 997 s on 16 vCPUs (AMD EPYC).", "search for an interface's structure with the learned potential PET-MAD, 2 runs (96 atoms): 482 to 642 s each on 32 vCPUs (AMD EPYC).", "first relaxation of a capacitor with the learned potential PET-MAD, 5 runs (120 to 144 atoms): 15 to 35 s each on 8 vCPUs (AMD EPYC, Intel Xeon).", "r²SCAN+rVV10 relaxation of a capacitor in VASP, with steps from PET-MAD, 5 runs (120 to 144 atoms): 645 to 1,095 s each on 32 vCPUs (AMD EPYC, Intel Xeon).", "r²SCAN+rVV10 single point of a capacitor in VASP, with Bader charges by critic2 (144 atoms): 617 s on 32 vCPUs (AMD EPYC).", "PBEsol, LDA, RPBE single points of a capacitor in VASP (144 atoms): 497 s on 32 vCPUs (AMD EPYC).", "PBEsol single point of a capacitor in VASP (144 atoms): 760 s on 32 vCPUs (AMD EPYC).", "r²SCAN+rVV10 single point of a capacitor with spin in VASP (144 atoms): 1,209 s on 32 vCPUs (AMD EPYC).", "TASK single point of a capacitor in VASP (144 atoms): 479 s on 32 vCPUs (AMD EPYC).", "r²SCAN+rVV10 band edges and Berry phase of a crystal that repeats the film's middle in VASP (4 atoms): 40 s on 32 vCPUs (AMD EPYC)."]}